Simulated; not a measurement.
{"formula": "Pb3ZrTi2O9", "space_group": "Cm", "property": "refractive index and optical absorption", "method": {"name": "r²SCAN by independent particles, moved to HSE06's gap, without excitons, local fields, phonons or spin–orbit coupling", "program": "dft", "known_error": "In our tests on 54 crystals with direct gaps over 1.2 eV, it missed the refractive index measured below the gap by 3% on average, while Abbe numbers were about a quarter too high, and absorption near the edge was often only half the measured."}, "notes": ["If p, d or f levels of Pb form a band edge, spin–orbit coupling mixes them, which can brighten a weak or forbidden transition, though not one that parity forbids, and can shrink the spread between polarisations.", "The onsets share the error of HSE06's gap. In our tests on 25 oxides of early transition metals to which it gave 2 to 4 eV, HSE06 missed the measured gap, mostly an edge of absorption, by 0.4 eV on average, and was usually too wide.", "Coordinates of k are in the reciprocal axes of the conventional cell.", "The remaining notes are on the crystal's structure and ground state.", "The gap in r²SCAN is typically 20 to 30% too narrow, by our tests."], "caution": "Some of these results are doubtful; see the notes after them.", "values": {"refractive_index_at_long_wavelengths": 2.35, "electronic_permittivity": 5.54, "refractive_index_at_589_nm": 2.44, "refractive_index_at_589_nm_by_polarisation": {"nearly perpendicular to the bc plane": 2.42, "along b": 2.44, "at 7° from c": 2.45}, "birefringence_at_long_wavelengths": 0.032, "birefringence_at_589_nm": 0.037, "abbe_number": 23, "onset_of_direct_absorption_at_1_per_μm_eV": 4.15, "onset_above_band_gap_eV": 0.77, "onset_of_direct_absorption_at_10_per_μm_eV": 4.6, "direct_absorption_at_589_nm_per_μm": 0, "efficiency_of_an_ideal_solar_cell_0.5_μm_thick_by_direct_absorption_percent": 0.0}, "structure": {"cell": {"a": 10.276, "b": 5.604, "c": 7.035, "beta": 94.12}, "sites": [["Pb", "2a", 0, 0, 0], ["Pb", "2a", 0.3231, 0, 0.6337], ["Pb", "2a", 0.6577, 0, 0.3081], ["Zr", "2a", 0.6818, 0, 0.8039], ["Ti", "2a", 0.0066, 0, 0.4733], ["Ti", "2a", 0.3522, 0, 0.1323], ["O", "2a", 0.2168, 0, 0.275], ["O", "2a", 0.5385, 0, 0.9697], ["O", "2a", 0.8699, 0, 0.6121], ["O", "4b", 0.1232, 0.2377, 0.6052], ["O", "4b", 0.2997, 0.2449, 0.9496], ["O", "4b", 0.4615, 0.2527, 0.2828]], "relaxed_in": "r²SCAN", "starting_structure": "a calculated one from the Alexandria database"}, "ground_state": {"method": "r²SCAN", "program": "dft", "energy_above_hull_meV_per_atom": 20, "magnetic_order": "none"}, "notes_on_the_results": {"notes": ["Every transition is moved up by 0.93 eV, which makes the least direct gap 4.00 eV, as in HSE06. The band gap in HSE06 is 3.38 eV, and without phonons nothing is absorbed between the two.", "The transition across r²SCAN's least direct gap, at the zone-boundary point k = (1, 0, −0.5), is weak: its Kane energy 2|p|²/m is 0.01 eV, as a mean over polarisations. The first transition at that point whose mean Kane energy is 1 eV or more lies 0.53 eV higher.", "Some polarisation reaches 1 per μm at 4.12 eV, and at 4.29 eV all of them do, a spread of 0.17 eV. The first polarisation lies along b and the last at 9° from a, 90° apart.", "Up to 11 eV, the mean ε₂, smoothed, has a peak of 9.2 at 7.4 eV.", "Spin–orbit coupling, which is left out, narrows the least direct gap by 0.29 eV, and may move the onsets by as much."]}, "run_times": {"this_property": ["HSE06 single point with band energies (15 atoms, 48 k-points, bands at 4 k-points): 38 s on 16 vCPUs (AMD EPYC).", "r²SCAN single point with independent-particle optics, 2 runs (15 atoms, 90 k-points): 31 s (1 k-point for the optics, 39 empty bands) and 8.2 min (60 empty bands) on 4 vCPUs (AMD EPYC).", "Together these used 45 vCPU-minutes."]}}